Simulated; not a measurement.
{"formula": "SiS2", "space_group": "Ibam", "property": "relaxed structure and ground state", "method": {"name": "RPBE", "program": "dft", "in_general": "The crystal is relaxed with density functional theory in a plane-wave PAW code, using RPBE, a GGA functional, with spin. DFT starts from a learned potential's guess (PET-MAD or PET-OMat) where that lies near the starting structure, and from the starting structure too where the guess goes far. A few collinear magnetic orders are tried wherever a moment survives, and the relaxation keeps the starting symmetry unless such an order lowers it. All this is at 0 K, for perfectly ordered crystals, without zero-point energy, spin–orbit coupling, a Hubbard U or long-range dispersion forces."}, "caution": "Some of these results are doubtful; see the notes after them.", "structure": {"cell": {"a": 6.958, "b": 12.339, "c": 5.627}, "sites": [["Si", "4a", 0, 0, 0.25], ["S", "8j", 0.1665, 0.0938, 0]], "relaxed_in": "RPBE", "starting_structure": "a measured one from the Crystallography Open Database", "before_relaxation": {"space_group": "Ibam", "cell": {"a": 5.6, "b": 9.55, "c": 5.53}, "sites": [["Si", "4a", 0, 0, 0.25], ["S", "8j", 0.208, 0.119, 0]]}}, "values": {"volume_Å3_per_atom": 40.26, "density_g_per_cm3": 1.27, "formation_energy_eV_per_atom": -0.7, "band_gap_eV": 3.25, "least_direct_gap_eV": 3.6, "magnetic_order": "none"}, "measured": ["Measured at an unlisted temperature: a = 5.600 Å, b = 9.550 Å and c = 5.530 Å (Zintl and Loosen, Zeitschrift für Physikalische Chemie, 1935; COD 1010272). Cells that old were often given in kX units, and so may be 0.2% too short. The relaxed volume is 63.4% larger. In the measured cell, the relaxed fractional coordinates put the farthest atom 0.34 Å from its measured place."], "notes_on_the_results": {"notes": ["Relaxed SiS₂: space group Ibam, 6 atoms in the primitive cell, 40.26 Å³ per atom, 1.27 g/cm³", "Neighbours: Si has 4 S at 2.16 Å [SiS₄ tetrahedron, angles 99 to 115°]. S has 2 Si at 2.16 Å (81° apart). The shortest Si–Si distance is 2.81 Å.", "The strongest bonds, judged by their lengths, form chains, and the shortest contact between those is S–S at 4.91 Å.", "DFT ends in this structure from a learned potential's guess, which lay near the starting structure.", "Formation energy: −0.700 eV per atom, from Si (space group Fd-3m) and orthorhombic S₈ (space group Fddd).", "Magnetism: no moments survive from a start with parallel spins.", "Band gap (RPBE): 3.25 eV, indirect, from the zone-boundary point k = (0.5, 0.5, 0) to a point near k = (0, 1, 0.35). The least direct gap is 3.60 eV, at a point near k = (0, 1, 0.17). Here k is in the reciprocal axes of the conventional cell."], "on_the_method": {"caveats": ["Its layers, chains or molecules are all but unbound in this functional, so its volume probably depends on where the relaxation stopped."]}}, "run_times": {"this_calculation": ["RPBE single point (6 atoms, 72 k-points, spin-polarised): 4 s on 4 vCPUs (AMD EPYC).", "RPBE relaxation, 3 runs (6 atoms): from 4 s (48 k-points, 2 steps) to 8 s (72 k-points, 11 steps) on 4 vCPUs (AMD EPYC), summing to 17 s.", "RPBE single point with band energies, 2 runs (6 atoms, 48 k-points): 5 s (bands at 21 k-points) and 6 s (bands at 64 k-points) on 4 vCPUs (AMD EPYC).", "Together these used 2.1 vCPU-minutes."]}}